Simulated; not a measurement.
{"formula": "Ba4SnTe5", "space_group": "I4", "property": "lattice thermal conductivity", "of": {"temperature_K": 300}, "method": {"name": "the phonons' Boltzmann equation with three-phonon, four-phonon and isotope scattering, and wave-like tunnelling between branches, on forces from r²SCAN+rVV10", "program": "The DFT code, phono3py 4.13 and FourPhonon 1.3, with our own scripts for the force constants", "known_error": "In our tests near 300 K, some in PBEsol, crystals that were too anharmonic for this method or had imaginary modes came out at 0.3 to 4 times the measured value."}, "notes": ["The crystal is taken as perfectly ordered, and any mixing of its elements on one kind of site, as in a solid solution, would usually lower the conductivity, and greatly if their masses differ widely.", "An element's sites are numbered in the order in which the structure lists them.", "Wavevectors q are in the reciprocal axes of the conventional cell.", "The values leave out spin–orbit coupling.", "The remaining notes are on the crystal's structure and ground state.", "The gap in r²SCAN+rVV10 is typically 20 to 30% too narrow, by our tests.", "With spin–orbit coupling a gap in r²SCAN+rVV10 is usually too narrow, so it needn't be nearer the real one than the gap without."], "caution": "Some of these results are doubtful; see the notes after them.", "values": {"conductivity_W_per_m_K": null}, "structure": {"cell": {"a": 10.909, "c": 6.965}, "sites": [["Ba", "8c", 0.098, 0.2999, 0], ["Sn", "2a", 0, 0, 0.471], ["Te", "2a", 0, 0, 0.0463], ["Te", "8c", 0.0964, 0.2888, 0.4989]], "relaxed_in": "r²SCAN+rVV10", "starting_structure": "a calculated one from the Alexandria database"}, "ground_state": {"method": "r²SCAN+rVV10", "program": "dft", "energy_above_hull_meV_per_atom": 34, "magnetic_order": "none"}, "notes_on_the_results": {"notes": ["The conductivity isn't settled, since at 300 K the calculated widths of its phonons are on average 10.0% of their frequencies, and we trust this perturbation theory only up to 8%. Without four-phonon scattering, whose calculated rates are unsure once they are so high, the mean width would be 4.9%. The fitted force constants give no imaginary phonon.", "The solution itself came to 1.16 W/(m K), as a mean over directions. That and the figures below may be far off, and count as no values. In our tests, crystals that were too anharmonic mostly came out at 0.4 to 0.9 times their measured conductivities, but CuI at 4 times. The force constants were fitted to the forces in 142 randomly displaced supercells, with Born charges found by perturbation theory with r²SCAN.", "By direction, the solution came to 1.17 W/(m K) in the plane of a and b, and 1.14 along c.", "The heat capacity is 0.99 MJ/(m³ K). In displacements as large as classical thermal motion's, the cubic forces are 22% of the harmonic ones. The strongest bonds set that figure, which says little of a loosely held atom. Over all the modes, most of which carry little heat, the phonons' widths are on average 10.0% of their frequencies, and would be 4.9% without four-phonon scattering. Four-phonon collisions make 28% of the scattering of those that carry the heat.", "Half of the heat is carried by phonons below 30 cm⁻¹, and nine tenths below 92, in a spectrum that reaches 144. Half is carried by free paths of over 8.0 nm, in modes that hold 2.2% of the heat capacity. Half is carried by phonons that are faster than 1.5 km/s, and half by those that live longer than 4.8 ps. These medians follow whichever modes still carry the heat, so more scattering can raise them.", "By frequency, in steps of 20 cm⁻¹ from zero, the shares of the heat are 29, 25, 14, 19, 6 and 5%, with 2% above 120. By branch, counted from the lowest at each wavevector, the first 6 carry 31, 15, 8, 0, 1 and 2%, and the other 24 together 42%.", "These are the 8 modes with the largest shares of the heat on this mesh of 882 wavevectors, each with its number of equivalent wavevectors, its frequency, speed and lifetime, and their joint share: branch 1 at q = (1/7, 0, 0), ×4, 6 cm⁻¹, 1.4 km/s, 230 ps, 3.5%; branch 1 at q = (1/7, 0, 1/9), ×8, 11 cm⁻¹, 2.2 km/s, 35 ps, 2.8%; branch 3 at q = (1/7, 0, 1/9), ×8, 21 cm⁻¹, 3.0 km/s, 17 ps, 2.7%; branch 2 at q = (1/7, 0, 0), ×4, 8 cm⁻¹, 2.8 km/s, 32 ps, 2.1%; branch 1 at q = (1/7, 1/7, 0), ×4, 8 cm⁻¹, 1.3 km/s, 130 ps, 1.8%; branch 1 at q = (1/7, 1/7, 1/9), ×8, 15 cm⁻¹, 2.6 km/s, 16 ps, 1.5%; branch 1 at q = (0, 0, 1/9), ×2, 7 cm⁻¹, 1.4 km/s, 140 ps, 1.4%; branch 3 at q = (1/7, 0, 0), ×4, 16 cm⁻¹, 3.8 km/s, 9.6 ps, 1.2%. The modes nearest Γ also stand for the longer waves that the mesh misses, so their shares, and those of the lowest frequencies, depend on the mesh. The four-phonon rates are sampled at random, so the lifetime and share of a mode that is scattered mostly that way can be far off.", "It would be 48% higher without four-phonon scattering, the same with one isotope of each element, and 1% lower by relaxation times, which treat every collision as resisting the flow. Tunnelling between modes gives 22% of it, or 0.26 W/(m K), which is left out of the shares of the heat above. Our own correction for the longest sound waves, which phono3py's mesh samples poorly, gives 7% of the conductivity. In grains of 100 nm, whose walls scatter every phonon, it is 0.98 W/(m K), or 84% as much. That includes 0.26 W/(m K) of tunnelling, which was calculated again with the walls' scattering added to the modes' widths. Of the heat in those grains, tunnelling aside, half is carried below 52 cm⁻¹ and nine tenths below 96, and the lowest three branches carry 45%. Tunnelling isn't calculated again for the mean values without four-phonon scattering and with one isotope of each element, but is held at 0.26 W/(m K).", "By the fitted force constants, the lowest optical mode at Γ is 42 cm⁻¹, moving the atoms mostly perpendicular to c, with 61% of its kinetic energy on Sn, 27% on Te (24% on Te2) and 12% on Ba; and the lowest mode of the waves that double the cell, at q = (1/2, 1/2, 0), is 25 cm⁻¹, moving the atoms mostly along c, with 52% of its kinetic energy on Ba and 46% on Te (46% on Te2). Under 40 cm⁻¹ the fit can be off by tens of cm⁻¹, and can hide a weak instability. A mode can be low because its atoms are heavy, so these shares needn't show which atom is held most loosely.", "At 300 K its phonons are strongly damped. Heat then also shifts their frequencies, which is left out, and can change the value by a third or more.", "A separate calculation of its harmonic spectrum, by frozen waves, found no imaginary mode at its own wavevectors."]}, "run_times": {"this_property": ["Drawing of randomly displaced supercells: 1 s on 4 vCPUs (AMD EPYC).", "r²SCAN+rVV10 single point, 126 runs: from 9 s (30 atoms, 6 k-points) to 30 s (50 atoms, 2×2×2 k-mesh) on 16 vCPUs (AMD EPYC), summing to 31 min.", "r²SCAN+rVV10 single point, 20 runs (30 atoms, 4 k-points): 21 to 24 s each on 4 vCPUs (AMD EPYC), summing to 7.5 min.", "r²SCAN DFPT permittivity and Born charges with their ground state (10 atoms, 45 k-points, 6×6×6 k-mesh for the density and further k-points of its own for the field's response): 66 s on 16 vCPUs (AMD EPYC).", "phono3py and FourPhonon, phonon Boltzmann transport with three-phonon scattering and randomly sampled four-phonon processes, after a fit of force constants to given forces (10 atoms, 882 three-phonon q-points): 5.0 min on 16 vCPUs (AMD EPYC).", "Together these used 10 vCPU-hours."]}}